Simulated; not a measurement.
{"formula": "Ni2ZnAl2", "space_group": "P-3m1", "property": "optical response and colour of a metal", "method": {"name": "r²SCAN", "program": "dft", "known_error": "In our tests on 21 metals, its reflectance near 633 nm missed the measured one by 4 percentage points in the median, but by 19 to 28 in copper, TiN and AuAl₂, and in an earlier test by 38 in VN."}, "notes": ["The spectrum is that of independent particles, without local fields or spin–orbit coupling. The free electrons' damping isn't calculated, but taken as 0.1 eV. The transitions between bands are smeared by 0.1 eV, and their lifetimes, which would smooth peaks and dips, are left out.", "A reflectance is a flat surface's at normal incidence, and the colour is that of its mirror reflection in daylight. They and ε are means over polarisations. The film is free-standing and has that mean ε, and the sunlight is AM1.5G. The sphere is far smaller than the wavelength, and a value for a range is a mean over photon energy. The dip is the lowest clear local minimum from 390 to 750 nm, and its place is only rough.", "The lowest plasmon is taken as the first energy at which ε₁ rises through zero with an ε₂ under 2, or under 5 if that zero is sharp. The strongest peak of energy loss can lie far higher. Over 8 eV ε₁ often grazes zero, so the plasmon can be many eV wide, and another zero could have counted. Its energy hasn't been tested against measurement."], "structure": {"cell": {"a": 4.001, "c": 4.873}, "sites": [["Ni", "2d", "1/3", "2/3", 0.1518], ["Zn", "1a", 0, 0, 0], ["Al", "2d", "1/3", "2/3", 0.6521]], "relaxed_in": "r²SCAN", "starting_structure": "a calculated one from the Alexandria database"}, "values": {"unscreened_plasma_energy_of_free_electrons_eV": 6.13, "least_unscreened_plasma_energy_over_polarisations_eV": 5.42, "polarisation_of_plasmon_and_onset": "across c", "lowest_plasmon_eV": 16.6, "interband_onset_eV": null, "reflectance_percent": {"450 nm": 42, "550 nm": 47, "633 nm": 53, "650 nm": 55}, "permittivity_at_633_nm": {"ε1": -3.9, "ε2": 11}, "dip_in_reflectance": {"wavelength_nm": 420, "reflectance_percent": 38}, "interband_ε2": {"0.5 eV": 40, "0.75 eV": 18, "1 eV": 17, "1.25 eV": 17, "1.5 eV": 17, "2 eV": 10, "3 eV": 9.6, "5 eV": 8.5}, "plasmonic_quality_−ε1/ε2_at_633_nm": 0.36, "colour_CIELAB": {"L*": 75, "a*": 0, "b*": 6, "C*": 6}, "sunlight_absorbed_by_an_opaque_piece_percent": 39, "daylight_through_a_10_nm_film_percent": 36, "width_of_hyperbolic_range_eV": 0.0, "absorption_of_a_small_sphere_in_water_um2_per_um3": {"400 to 700 nm": 22, "700 to 1350 nm": 6.5}, "mean_interband_ε2_from_800_to_2500_nm": 20}, "ground_state": {"method": "r²SCAN", "program": "dft", "energy_above_hull_meV_per_atom": 99, "magnetic_order": "none"}, "notes_on_the_results": {"notes": ["The free electrons' plasma energy is 6.13 eV (6.5 across c and 5.4 along c). The plasmon is given for light polarised across c, where the crystal conducts best. That polarisation's ε₁ first rises through zero at 2.77 eV, but with an ε₂ of 8.8 that is too damped to count as a plasmon. The lowest zero that is sharp, or has little loss, is the plasmon at 16.60 eV.", "Up to 8 eV, the mean ε₂ of the transitions between bands has a local peak of 13 at 3.6 eV. For light polarised across c, the ε₂ of the transitions between bands is already over 1 at 0.3 eV, the lowest energy that is looked at, so no onset is given. A clear window, in which it stays under 1 just above the plasmon, is looked for only where the plasmon lies under 5 eV.", "At 633 nm, by axis, ε is −6.0 + 11i across c and 0.27 + 11i along c. Depending on the polarisation, it reflects 58% across c and 43% along c, a contrast of 15 points.", "The absorption of a small sphere of it in water has no strong, clear peak between 0.5 and 5 eV, but rises to 61 μm² per μm³ by 5 eV. The sphere's plasmon needs ε₁ near −3.5 and a small ε₂.", "From 1.95 eV to 2.56 eV, ε₁ is negative for one polarisation and positive for another, and that is the widest of several such stretches. But to count as hyperbolic it has to be larger in size than ε₂ in both, and no such range is 0.05 eV wide. Within that stretch it comes nearest at 2.10 eV, where ε is −3.4 + 10i across c and 3.9 + 11i along c."]}, "run_times": {"this_property": ["r²SCAN single point with independent-particle optics (5 atoms, 972 k-points, 60 bands, k·p interpolation between the k-points): 59 s on 4 vCPUs (Intel Xeon)."]}}